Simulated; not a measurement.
{"title": "Si₂H₆(g) → Si₂H₅* + H*, at the two atoms of one dimer (bare Si and bare Si) on Si(001)-2×1, with one Sb atom in the nearest like top site that isn't bonded to the site", "sort": "dissociative adsorption", "process": "epitaxy on Si from the vapour, or its doping, pretreatment or contamination", "equation": "Si₂H₆(g) → Si₂H₅* + H*", "surface": "Si(001)-2×1, with one Sb atom in the nearest like top site that isn't bonded to the site: rows of dimers, eight to a cell. It is clean. The site is the two atoms of one dimer (Si and Si), which are bare. In the equation, * marks a group on the surface.", "molecules": ["disilane"], "series": [{"series": "dissociative adsorption, as a guest atom changes (reaction: Si₂H₆(g) → Si₂H₅* + H*; crystal: Si; face: (001)-2×1; cover of the other sites: none; at the two atoms of one dimer (bare Si and bare Si))", "what_changes": "a guest atom", "here": "with one Sb atom in the nearest like top site that isn't bonded to the site"}, {"series": "dissociative adsorption, as the reaction changes (crystal: Si; face: (001)-2×1; cover of the other sites: none; a guest atom: with one Sb atom in the nearest like top site that isn't bonded to the site; at the two atoms of one dimer (bare Si and bare Si))", "what_changes": "the reaction", "here": "Si₂H₆(g) → Si₂H₅* + H*"}], "method": {"slab": "The slab has 7 atomic layers, and was built at the bulk's r²SCAN+rVV10 lattice constants. Its lowest two layers are held, as is the underside's ending of H. The top's reconstruction and cover were chosen, and weren't tested against others. For this record DFT relaxed all but the 64 held atoms of the slab's 144 (Si₁₁₁SbH₃₂), in a periodic cell of 15.37 by 15.37 Å at 90° (2.36 nm²) that is 27.5 Å high.", "dft": "Plane-wave PAW DFT in our DFT code, with a cutoff of 510 eV (around which the plane waves fade out), the single k-point (0.25, 0.25), Gaussian smearing of 0.02 eV and a dipole correction. Each gas is one molecule in a box, at the same cutoff. Structures were converged on r²SCAN+rVV10's own forces, to 0.03 eV/Å unless a doubt says otherwise, by our optimiser, in which a learned potential only chooses the next point. Each energy is then a single point with a search for lower electronic states, magnetic ones included. The values in HSE06-D3(BJ), rev-vdW-DF2 and RPBE are such single points on r²SCAN+rVV10's structures, and not those methods' own minima or saddles. RPBE has no dispersion term, so can put a state that dispersion binds, as it does a large adsorbed molecule, far too high.", "search": "Paths were searched with the potential PET-MAD (PET-MAD-S 1.6, learned from r²SCAN without spin), with D3(BJ) added. From 2 choices of reacting atoms it relaxed 222 poses with the bonds half made, tried to climb from 35 of them to saddles, and drove the bonds from 20 other starts, and found 14 paths, repeats included. Some of those tries were on this slab with its other bare atoms of group IV capped by H, since the potential can let them catch the fragments. A saddle from there was only a first guess on the bare slab. 3 of the lowest paths were then tried in DFT. The record gives one that runs downhill from the gas if there is one, and otherwise the lowest, preferring those without side reactions. Each saddle has a negative curvature in DFT, and was followed down on both sides. A lower path, or another reaction altogether, may exist. Any barrier between the gas and the path's start wasn't searched for in DFT.", "zero_point_terms": "They are harmonic, from the vibrations of 14 atoms at and around the reacting bonds, with all the others held. Each is for r²SCAN+rVV10's own states, and needn't suit a method whose value is between others.", "warnings": "The optimiser's points go through the program's interface for dynamics, which can warn of a trajectory's energy whenever the search jumps to an unrelated structure. A real change of electronic state at a given structure shows against its single point, and is then listed as a doubt."}, "known_errors": ["This sort of step missed our check against measurements. Against 3 measured activation energies of hydrides' and HCl's sticking on Si(001) and Ge(001), with zero-point terms added and the lowest of our mechanisms for each, r²SCAN+rVV10 was off by 0.33 eV on average (98% of their mean size), and too low in each. On the same structures the error was 0.26 eV (77%) in HSE06-D3(BJ), 0.21 eV (62%) in rev-vdW-DF2, 0.19 eV (57%) in RPBE. An apparent activation energy of sticking is only a rough measure of the saddle's energy from the gas.", "In 94 random steps of this kind, a second search with two to four times the tries found a path more than 0.1 eV lower, or one with no barrier, in 6, where barriers averaged 1.0 eV. Six slower ones hadn't ended, and neither search can find a mechanism that wasn't among its routes.", "On our structures, mostly of non-metals, VASP's single points repeated 133 of r²SCAN+rVV10's barriers to 0.008 eV on average (1% of their mean size), and 159 reaction energies to 0.012 eV (1%). A finer k-mesh moved such values by under 0.01 eV on average (under 1%), and by 0.17 eV at most.", "Energies are electronic ones, extrapolated to no smearing, with no zero-point, thermal or entropy terms and no spin–orbit coupling. They hold for this slab and coverage, and the slab's size wasn't varied for this case."], "reacting_bonds": {"site_and_mechanism": "Si₂H₅ goes to a surface Si atom and H to the other", "bonds_to_form": ["Si146–Si12", "H147–Si11"], "bonds_to_break": ["Si146–H147"]}, "outcome": "One saddle was found on the path.", "values": [{"quantity": "barrier", "definition": "The energy of the saddle less that of the adsorbed complex. The path itself starts 0.06 eV above the latter, and no barrier between those two was calculated.", "eV": {"r²SCAN+rVV10": 0.16, "HSE06-D3(BJ)": 0.18, "rev-vdW-DF2": 0.24, "RPBE": 0.23}, "agreement": "The slab's 3 methods with dispersion span 0.08 eV, or 50% of r²SCAN+rVV10's value.", "zero_point_term_to_add_eV": {"r²SCAN+rVV10": -0.02}}, {"quantity": "saddle's energy from the gas", "definition": "The energy of the saddle less that of the reactants apart. It's negative where the saddle lies below the gas's level.", "eV": {"r²SCAN+rVV10": -0.43, "HSE06-D3(BJ)": -0.6, "rev-vdW-DF2": -0.32, "RPBE": 0.33}, "agreement": "The slab's 3 methods with dispersion agree on the sign, and span 0.28 eV, or 65% of r²SCAN+rVV10's value. RPBE, without dispersion, has the opposite sign to r²SCAN+rVV10.", "zero_point_term_to_add_eV": {"r²SCAN+rVV10": 0.0}}, {"quantity": "reverse barrier", "definition": "The energy of the saddle less that of the path's end.", "eV": {"r²SCAN+rVV10": 2.18, "HSE06-D3(BJ)": 2.18, "rev-vdW-DF2": 2.05, "RPBE": 2.0}, "agreement": "The slab's 3 methods with dispersion span 0.13 eV, or 6% of r²SCAN+rVV10's value.", "zero_point_term_to_add_eV": {"r²SCAN+rVV10": -0.04}}, {"quantity": "largest rise", "definition": "Each method's own largest rise from one state to a later one, between the reactants and the products, among the states that it calculated. In r²SCAN+rVV10 it's from the adsorbed complex to the saddle.", "eV": {"r²SCAN+rVV10": 0.16, "HSE06-D3(BJ)": 0.18, "rev-vdW-DF2": 0.24, "RPBE": 0.33}, "agreement": "The slab's 3 methods with dispersion span 0.08 eV, or 50% of r²SCAN+rVV10's value.", "zero_point_term_to_add_eV": {"r²SCAN+rVV10": -0.02}}, {"quantity": "adsorption energy", "definition": "The energy of the adsorbed complex less that of the reactants apart. It's negative where the gas binds, before it reacts. Only places near the reacting sites were searched.", "eV": {"r²SCAN+rVV10": -0.59, "HSE06-D3(BJ)": -0.78, "rev-vdW-DF2": -0.57, "RPBE": 0.1}, "agreement": "The slab's 3 methods with dispersion agree on the sign, and span 0.21 eV, or 36% of r²SCAN+rVV10's value. RPBE, without dispersion, has the opposite sign to r²SCAN+rVV10.", "zero_point_term_to_add_eV": {"r²SCAN+rVV10": 0.02}}, {"quantity": "reaction energy", "definition": "The energy of the path's end less that of the reactants apart. It's negative where the step releases energy. The product is the minimum in which this path ends, and may not be the lowest.", "eV": {"r²SCAN+rVV10": -2.61, "HSE06-D3(BJ)": -2.78, "rev-vdW-DF2": -2.37, "RPBE": -1.67}, "agreement": "The slab's 3 methods with dispersion agree on the sign, and span 0.41 eV, or 16% of r²SCAN+rVV10's value. RPBE, without dispersion, has the same sign as r²SCAN+rVV10.", "zero_point_term_to_add_eV": {"r²SCAN+rVV10": 0.04}}], "rate_constants": {"about": "log₁₀ of rates in s⁻¹ over one saddle at one site, by harmonic transition-state theory. Each takes its method's energies, and r²SCAN+rVV10's quantum vibrations of the atoms that the zero-point terms cover, with those under 50 cm⁻¹ raised to that. The spread is that of the methods with dispersion. It isn't the whole error, since tunnelling, other paths, anharmonic motion and the other atoms' entropy are left out. None is given where a barrier is too low for the theory, or from a molecule that the method binds by under 3kT. They haven't been checked against measurements, and aren't rates of growth or etching.", "tables": [{"of": "From the gas over the saddle. It's for a free site and an ideal gas at 1 Torr, and holds while adsorbed molecules mostly desorb again. None is given where they would mostly fill the site.", "rates": [{"celsius": 400, "log10_per_second": {"r²SCAN+rVV10": 3.9, "HSE06-D3(BJ)": null, "rev-vdW-DF2": 3.1, "RPBE": -1.8}}, {"celsius": 600, "log10_per_second": {"r²SCAN+rVV10": 3.3, "HSE06-D3(BJ)": 4.3, "rev-vdW-DF2": 2.7, "RPBE": -1.1}, "spread_in_decades": 1.6}, {"celsius": 800, "log10_per_second": {"r²SCAN+rVV10": 3.0, "HSE06-D3(BJ)": 3.8, "rev-vdW-DF2": 2.5, "RPBE": -0.6}, "spread_in_decades": 1.3}, {"celsius": 1000, "log10_per_second": {"r²SCAN+rVV10": 2.8, "HSE06-D3(BJ)": 3.4, "rev-vdW-DF2": 2.3, "RPBE": -0.2}, "spread_in_decades": 1.1}]}, {"of": "From the adsorbed complex over the saddle. The molecule can desorb instead, so this doesn't rank gases by how readily they react.", "rates": [{"celsius": 400, "log10_per_second": {"r²SCAN+rVV10": 10.5, "HSE06-D3(BJ)": 10.4, "rev-vdW-DF2": 9.9, "RPBE": null}, "spread_in_decades": 0.6}, {"celsius": 600, "log10_per_second": {"r²SCAN+rVV10": 10.7, "HSE06-D3(BJ)": 10.6, "rev-vdW-DF2": 10.2, "RPBE": null}, "spread_in_decades": 0.5}, {"celsius": 800, "log10_per_second": {"r²SCAN+rVV10": 10.8, "HSE06-D3(BJ)": 10.8, "rev-vdW-DF2": 10.5, "RPBE": null}, "spread_in_decades": 0.3}, {"celsius": 1000, "log10_per_second": {"r²SCAN+rVV10": 10.9, "HSE06-D3(BJ)": 10.9, "rev-vdW-DF2": 10.6, "RPBE": null}, "spread_in_decades": 0.3}]}, {"of": "Backwards from the path's end over the saddle.", "rates": [{"celsius": 400, "log10_per_second": {"r²SCAN+rVV10": -3.3, "HSE06-D3(BJ)": -3.3, "rev-vdW-DF2": -2.3, "RPBE": -1.9}, "spread_in_decades": 1.0}, {"celsius": 600, "log10_per_second": {"r²SCAN+rVV10": 0.4, "HSE06-D3(BJ)": 0.4, "rev-vdW-DF2": 1.2, "RPBE": 1.5}, "spread_in_decades": 0.8}, {"celsius": 800, "log10_per_second": {"r²SCAN+rVV10": 2.7, "HSE06-D3(BJ)": 2.8, "rev-vdW-DF2": 3.4, "RPBE": 3.6}, "spread_in_decades": 0.7}, {"celsius": 1000, "log10_per_second": {"r²SCAN+rVV10": 4.3, "HSE06-D3(BJ)": 4.3, "rev-vdW-DF2": 4.9, "RPBE": 5.1}, "spread_in_decades": 0.6}]}]}, "notes": ["HSE06-D3(BJ)'s values are less sure, since the program warned of the surface before the step, the saddle, the path's end and the adsorbed complex (dispersion reference change)."], "states": {"about": "All of these are r²SCAN+rVV10's, unless a key names another method. An atom's number is its place in the cell, and a bonded neighbour is any atom within about 1.3 times the sum of the covalent radii, which at a saddle can be a mere contact. Energies count from the surface before the step, with any arriving gas far away. An imaginary wavenumber is from DFT's curvature along a direction that the optimiser's model gave, so its size is a lower limit. Stiff vibrations are the harmonic ones above 1300 cm⁻¹, of the atoms around the reacting bonds alone. Bader's charges are left out where their basins were doubtful, and on a slab with covalent bonds between like atoms, where their signs can mislead. Löwdin's are on another scale, and are too positive by the electrons that their orbitals miss, as their mean shows. Atoms' moments are Hirshfeld's. A slab's gap and edges are those of the whole thin slab at its k-points, surface states and underside included, so they aren't the material's own. Those points omit Γ, so they can overstate even the slab's gap, and serve only to compare states. Where a molecule has no bound empty level, its LUMO is a state of its box. The dipole is the whole cell's, and is positive where its positive end is on top.", "in_order": [{"state": "the surface before the step", "is": "a minimum", "bonded_neighbours_Å": {"Si11": "Si27 2.31, Si12 2.32, Si23 2.32", "Si12": "Si11 2.32, Si28 2.37, Si24 2.39"}, "loewdin_charges_e": {"Si11": 0.23, "Si12": -0.13, "mean of all atoms": 0.04}, "moments_muB": {"cell": 1.0, "Si8": 0.58}, "gap_eV": {"r²SCAN+rVV10": 0.49, "HSE06-D3(BJ)": 0.83}, "band_edges_from_the_vacuum_eV": {"r²SCAN+rVV10": {"highest_filled": -5.19, "lowest_empty": -4.69}, "HSE06-D3(BJ)": {"highest_filled": -5.31, "lowest_empty": -4.49}}, "dipole_e_Å": -0.27}, {"state": "the arriving gas", "is": "a molecule of Si₂H₆", "lengths_Å": {"Si146–H147": 1.48}, "stiff_vibrations_per_cm": [2209, 2214, 2215, 2216, 2224, 2225], "bonded_neighbours_Å": {"Si146": "H149 1.48, H148 1.48, H147 1.48, Si145 2.34", "H147": "Si146 1.48"}, "loewdin_charges_e": {"Si146": 0.4, "H147": -0.07, "mean of all atoms": 0.05}, "homo_lumo_gap_eV": {"r²SCAN+rVV10": 7.19, "HSE06-D3(BJ)": 7.45}}, {"state": "the adsorbed complex", "is": "a minimum off the path, the lowest that was found with the gas whole, which may lie at another site", "energy_eV": -0.59, "lengths_Å": {"Si146–H147": 1.48, "H149–Si16": 1.79, "Si146–Si16": 3.13}, "stiff_vibrations_per_cm": [1813, 2210, 2219, 2224, 2228, 2261], "bonded_neighbours_Å": {"Si16": "H149 1.79, Si32 2.35, Si28 2.35, Si15 2.40", "Si146": "H148 1.48, H147 1.48, H149 1.56, Si145 2.35", "H147": "Si146 1.48", "H149": "Si146 1.56, Si16 1.79"}, "loewdin_charges_e": {"Si16": 0.24, "Si146": 0.49, "H147": -0.04, "H149": -0.09, "mean of all atoms": 0.04}, "moments_muB": {"cell": 1.0, "Si8": 0.59}, "gap_eV": {"r²SCAN+rVV10": 0.5, "HSE06-D3(BJ)": 0.84}, "dipole_e_Å": 0.11, "other_bonds_since_the_reactants": "Si16–H149 formed"}, {"state": "the path's start", "is": "a minimum", "energy_eV": -0.54, "lengths_Å": {"Si146–Si12": 3.44, "H147–Si11": 1.76, "Si146–H147": 1.57}}, {"state": "the saddle", "is": "a saddle", "energy_eV": -0.43, "lengths_Å": {"Si146–Si12": 2.95, "H147–Si11": 1.62, "Si146–H147": 1.68}, "angles_deg": {"H147–Si146–Si12": 78, "Si146–H147–Si11": 118}, "imaginary_wavenumber_per_cm": 143, "stiff_vibrations_per_cm": [1656, 1742, 2136, 2197, 2217, 2230], "bonded_neighbours_Å": {"Si11": "H147 1.62, Si27 2.33, Si23 2.36, Si12 2.39, Si146 2.83", "Si12": "Si28 2.35, Si11 2.39, Si24 2.39", "Si146": "H148 1.48, H149 1.50, H147 1.68, Si145 2.33, Si11 2.83", "H147": "Si11 1.62, Si146 1.68"}, "loewdin_charges_e": {"Si11": 0.23, "Si12": -0.21, "Si146": 0.48, "H147": -0.05, "mean of all atoms": 0.04}, "moments_muB": {"cell": 1.0, "Si8": 0.59}, "gap_eV": {"r²SCAN+rVV10": 0.52, "HSE06-D3(BJ)": 0.87}, "dipole_e_Å": 0.07}, {"state": "the path's end", "is": "a minimum", "energy_eV": -2.61, "lengths_Å": {"Si146–Si12": 2.34, "H147–Si11": 1.49, "Si146–H147": 3.91}, "stiff_vibrations_per_cm": [1790, 2151, 2176, 2190, 2206, 2219], "bonded_neighbours_Å": {"Si11": "H147 1.49, Si27 2.35, Si23 2.35, Si12 2.41", "Si12": "Si146 2.34, Si28 2.35, Si24 2.37, Si11 2.41", "Si146": "H149 1.49, H148 1.49, Si12 2.34, Si145 2.35", "H147": "Si11 1.49"}, "loewdin_charges_e": {"Si11": 0.15, "Si12": 0.01, "Si146": 0.27, "H147": -0.04, "mean of all atoms": 0.04}, "moments_muB": {"cell": 1.0, "Si8": 0.6}, "gap_eV": {"r²SCAN+rVV10": 0.56, "HSE06-D3(BJ)": 0.92}, "dipole_e_Å": 0.05, "other_bonds_since_the_reactants": "Si16–H150 formed"}]}, "structures": {"about": "Positions in Å of the reacting groups and the atoms that hold them, with the vacuum along +z. The slab is periodic in its plane, so two bonded atoms may be printed a cell apart. The minima and saddles are r²SCAN+rVV10's.", "the path's start": "Si11 8.64 7.75 14.68; Si12 10.96 7.67 15.23; Si16 10.53 11.51 14.56; Si23 7.80 5.76 13.76; Si24 11.43 5.83 13.79; Si27 7.81 9.74 13.76; Si28 11.44 9.50 13.80; Si145 10.17 9.36 18.20; Si146 8.52 7.78 17.66; H147 7.86 7.99 16.24; H148 8.99 6.37 17.64; H149 7.28 7.87 18.48; H150 10.73 10.09 17.04; H151 9.54 10.34 19.13; H152 11.23 8.61 18.92", "the saddle": "Si11 8.58 7.77 14.70; Si12 10.93 7.77 15.13; Si16 10.57 11.48 14.67; Si23 7.80 5.75 13.77; Si24 11.44 5.84 13.81; Si27 7.81 9.74 13.71; Si28 11.41 9.54 13.66; Si145 10.75 10.07 17.62; Si146 9.16 8.37 17.41; H147 8.05 7.92 16.23; H148 9.65 7.08 17.93; H149 7.93 8.76 18.16; H150 11.22 10.75 16.31; H151 10.27 11.23 18.42; H152 11.96 9.46 18.21", "the path's end": "Si11 8.37 7.74 14.95; Si12 10.78 7.72 14.95; Si16 10.54 11.52 14.72; Si23 7.80 5.79 13.76; Si24 11.43 5.77 13.78; Si27 7.80 9.70 13.78; Si28 11.39 9.60 13.66; Si145 12.23 10.46 17.11; Si146 11.69 8.18 17.06; H147 7.87 7.71 16.36; H148 13.01 7.51 17.26; H149 10.81 7.85 18.21; H150 11.14 11.33 16.40; H151 12.28 11.12 18.44; H152 13.47 10.77 16.34"}, "run_times": ["relaxations with the learned potential PET-MAD and D3(BJ) (144 atoms): 40 s on 8 vCPUs (AMD EPYC).", "r²SCAN+rVV10 relaxation in our DFT code, with the learned potential PET-MAD choosing the steps, 8 runs (144 to 154 atoms): 226 to 769 s each on 16 vCPUs (AMD EPYC).", "r²SCAN+rVV10 single point in our DFT code, with a search for lower electronic states, 10 runs (144 to 152 atoms): 111 to 336 s each on 16 vCPUs (AMD EPYC, Intel Xeon).", "search for the step's paths with the learned potential PET-MAD and D3(BJ), 2 runs (152 to 165 atoms): 3,354 to 4,909 s each on 16 vCPUs (AMD EPYC).", "r²SCAN+rVV10 relaxation of a molecule in our DFT code, with the learned potential PET-MAD choosing the steps (8 atoms): 16 s on 8 vCPUs (AMD EPYC).", "r²SCAN+rVV10 single point of a molecule in our DFT code, with a search for lower electronic states (8 atoms): 25 s on 8 vCPUs (AMD EPYC).", "r²SCAN+rVV10 search for saddles and their ends in our DFT code, with the learned potential PET-MAD choosing the steps (152 atoms): 3,611 s on 16 vCPUs (AMD EPYC).", "rev-vdW-DF2 single point of a molecule in our DFT code, with a search for lower electronic states (8 atoms): 11 s on 8 vCPUs (AMD EPYC).", "RPBE single point of a molecule in our DFT code, with a search for lower electronic states (8 atoms): 6 s on 8 vCPUs (AMD EPYC).", "HSE06-D3(BJ) single point of a molecule in our DFT code, with a search for lower electronic states (8 atoms): 13 s on 8 vCPUs (AMD EPYC).", "rev-vdW-DF2 single point in our DFT code, with a search for lower electronic states (144 atoms): 121 s on 16 vCPUs (AMD EPYC).", "RPBE single point in our DFT code, with a search for lower electronic states (144 atoms): 77 s on 16 vCPUs (AMD EPYC).", "HSE06-D3(BJ) single point in our DFT code, with a search for lower electronic states (144 atoms): 22 s on one H200.", "rev-vdW-DF2 single points on 3 structures in our DFT code, with a search for lower electronic states (152 atoms): 467 s on 16 vCPUs (AMD EPYC).", "RPBE single points on 3 structures in our DFT code, with a search for lower electronic states (152 atoms): 419 s on 16 vCPUs (AMD EPYC).", "HSE06-D3(BJ) single points on 3 structures in our DFT code, with a search for lower electronic states (152 atoms): 57 s on one H200.", "r²SCAN+rVV10 force constants by finite differences in our DFT code, 4 runs (144 to 152 atoms): 765 to 3,078 s each on 16 vCPUs (AMD EPYC).", "r²SCAN+rVV10 force constants by finite differences in our DFT code (8 atoms): 80 s on 8 vCPUs (AMD EPYC)."]}